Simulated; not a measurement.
{"formula": "C24H34N2O2Si2", "space_group": "P-1", "property": "orbital make-up of the electronic states", "method": {"name": "r²SCAN+rVV10, with Löwdin's projections of the states", "program": "our DFT code", "known_error": "In our tests on 61 crystals, our DFT code and VASP agreed within 0.05 eV on a centre and 1 point on a share nine times in ten, but another choice of orbitals often changes a share by 10 to 60% of itself, and typically moves a centre by 0.1 eV, or by 0.3 for an early metal's d and 0.7 for a metal's p."}, "notes": ["Our DFT code projects the states on free atoms' orbitals, made orthogonal by Löwdin's method, and our own script averages over energy, so counts and shares are approximate.", "A shell's centre is the mean energy of the middle 80% of its filled states, over all its element's atoms, and its marks are the means around their 10% and 90% points. Its count includes its share of the bonds, so a formally empty shell has one too.", "Energies are from the valence-band top, and states are counted down to −12 eV. A shell may have gaps between its marks, so its centre is a mean and needn't be a level. Weight in a distant band can pull a mark far out, and the centre too.", "The shares of the highest filled and the lowest empty state are means over any states that are degenerate with them. Those within 0.3 eV can differ, since a flatter band nearby can outweigh that state.", "The rest of the states lies in shells that aren't named, such as most elements' outer s, or in no orbital, as between the atoms.", "The remaining notes are on the crystal's structure and ground state.", "In a crystal of molecules, the gap in r²SCAN+rVV10 was typically 35 to 45% narrower than by G₀W₀ in our tests."], "caution": "Some of these results are doubtful; see the notes after them.", "structure": {"cell": {"a": 6.204, "b": 9.199, "c": 10.544, "alpha": 87.51, "beta": 73.05, "gamma": 82.98}, "sites": [["N", "2i", 0.1983, 0.1046, 0.1152], ["H", "2i", 0.0519, 0.8606, 0.0611], ["H", "2i", 0.024, 0.3784, 0.5541], ["H", "2i", 0.097, 0.2847, 0.8549], ["H", "2i", 0.1345, 0.9467, 0.3424], ["H", "2i", 0.1724, 0.6081, 0.2294], ["H", "2i", 0.1783, 0.4492, -0.0063], ["H", "2i", 0.1876, 0.2227, 0.5961], ["H", "2i", 0.1864, 0.7281, 0.7035], ["H", "2i", 0.2306, 0.0405, 0.7435], ["H", "2i", 0.246, 0.3992, 0.6251], ["H", "2i", 0.2602, 0.6736, 0.535], ["H", "2i", 0.3002, 0.9702, 0.8853], ["H", "2i", 0.3033, 0.8497, 0.5744], ["H", "2i", 0.3429, 0.025, 0.3915], ["H", "2i", 0.4216, 0.8466, 0.1414], ["H", "2i", 0.4547, 0.5715, 0.1299], ["H", "2i", 0.485, 0.7782, 0.2866], ["Si", "2i", 0.4, 0.3376, 0.3884], ["C", "2i", 0.1119, 0.1836, 0.9119], ["C", "2i", 0.1703, 0.2181, 0.0351], ["C", "2i", 0.1945, 0.3345, 0.5565], ["C", "2i", 0.2024, 0.36, 0.061], ["C", "2i", 0.2629, 0.1269, 0.2224], ["C", "2i", 0.272, 0.3825, 0.1716], ["C", "2i", 0.2899, 0.0701, 0.8261], ["C", "2i", 0.2961, 0.9932, 0.305], ["C", "2i", 0.3045, 0.2646, 0.2547], ["C", "2i", 0.3102, 0.7349, 0.6062], ["C", "2i", 0.3229, 0.5271, 0.2102], ["C", "2i", 0.4767, 0.8767, 0.2253], ["O", "2i", 0.3968, 0.5084, 0.3264]], "relaxed_in": "r²SCAN+rVV10", "starting_structure": "a measured one from the Crystallography Open Database"}, "values": {"filled_shells": {"N 2p": {"electrons_per_atom": 3.6, "centre_eV": -2.75, "lower_mark_eV": -8.8, "upper_mark_eV": -0.1}, "H 1s": {"electrons_per_atom": 0.7, "centre_eV": -4.8, "lower_mark_eV": -10.5, "upper_mark_eV": -1.9}, "Si 3p": {"electrons_per_atom": 1.5, "centre_eV": -4.08, "lower_mark_eV": -11.2, "upper_mark_eV": -1.6}, "C 2p": {"electrons_per_atom": 3.0, "centre_eV": -4.14, "lower_mark_eV": -8.1, "upper_mark_eV": -1.1}, "O 2p": {"electrons_per_atom": 4.8, "centre_eV": -3.32, "lower_mark_eV": -7.4, "upper_mark_eV": -0.8}}, "shares_within_0.3_eV_of_the_valence_band_top_percent": {"N 2p": 44, "C 2p": 40, "H 1s": 3, "O 2p": 2, "Si 3p": 1, "the rest": 11}, "shares_within_0.3_eV_of_the_conduction_band_bottom_percent": {"C 2p": 64, "N 2p": 21, "H 1s": 8, "the rest": 7}, "shares_of_the_highest_filled_state_percent": {"N 2p": 44, "C 2p": 41, "H 1s": 2, "Si 3p": 1, "O 2p": 1, "the rest": 11}, "shares_of_the_lowest_empty_state_percent": {"C 2p": 63, "N 2p": 21, "H 1s": 8, "the rest": 7}}, "ground_state": {"method": "r²SCAN+rVV10", "program": "our DFT code", "energy_above_hull_meV_per_atom": 180, "magnetic_order": "none"}, "notes_on_the_results": {"notes": ["What a shell has below the lowest energy that is counted, as in the 2s bands of N, O and F, is left out, so its count can be short. That limit may run through a band here, so the marks and centres of H 1s and Si 3p may depend on it."]}, "run_times": {"this_property": ["Our DFT code, r²SCAN+rVV10 single point with density of states (64 atoms, 45 k-points, 360-point k-mesh for the density of states): 94 s on 16 vCPUs (AMD EPYC)."]}}